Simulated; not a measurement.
{"capacitor": "A film of polar (Pca2₁) Hf₀.₅Zr₀.₅O₂ (001), 8 cation planes thick, at the polar bulk's lattice, between TaC(110) electrodes", "model": "It's a periodic stack at 0 K, which starts as one domain with abrupt, coherent interfaces, though the search may move their outermost anions. One slab of the electrode joins the film's top to the next image's bottom, which shorts the capacitor. The cell's area is 79.2 Å², each plane has 6 of the film's cations, and the electrodes are strained onto it. The alloy is one ordered arrangement, with the same composition in every layer, so its gap can differ from a random alloy's. Unless a change is named, the film starts stoichiometric, with each face ending in half of a plane of O, one for each outermost cation. Polarisation is counted from the cubic fluorite's, with every O kept between its two planes of cations.", "method": "Plane-wave PAW DFT in VASP 6.6.1 at 520 eV, with 2 irreducible k-points, Gaussian smearing of 0.15 eV and no spin. For each face the learned potential PET-MAD proposed structures, from a basin-hopping search of the registry and the outermost atoms' places, at one orientation of the electrode. Where it found several low ones, they were ranked by three DFT steps each, in a film of 6 cation planes whose middle was held as in the bulk. The whole stack's atoms and its third cell vector were then relaxed in r²SCAN+rVV10, with PET-MAD proposing the steps. Every other method is a single point on that structure. A barrier is the distance from the Fermi level to the film's band edge, extrapolated to its outermost cations along the straight line of the electrostatic potential at its middle's atoms, whose slope is the field. In a polar (001) fluorite that line is fitted with a tail from each face, which falls to 31% a plane, so its field is the one that the middle would have without the faces' distortions. r²SCAN+rVV10's edges are those of a crystal that repeats the film's middle, on a Γ-centred mesh and without spin–orbit coupling. Each other method's edges are those, moved by its difference from r²SCAN+rVV10 in the bulk. r²SCAN+rVV10, PBEsol, LDA and RPBE, whose gaps are too small, are each self-consistent in the whole stack, as is TASK, whose gap is wider. The values with HSE06's edges keep r²SCAN+rVV10's potential and Fermi level in the stack. The polarisation is the Berry phase of the crystal that repeats the middle, and the displacement field adds the electrons' response to the film's field, by PBEsol's optical permittivity. A layer's offset is null where it lacks a fifth or more of the bulk's anions. A contact is a pair within 1.2 times the sum of its covalent radii, and isn't a bond where anions lie between two metals.", "known_errors": "These ideal interfaces miss our marks against measured ones, which are rough, oxidised and full of defects. Our 52 barriers with HSE06's edges are a mean of 0.6 eV (28%) off, counting three that we couldn't calculate as wholly wrong, and their changes between electrodes 0.47 eV (94%), with 71% of signs right. In GaN the Fermi level always came out too near the valence band, by up to 1.2 eV. In our own tests, HSE06 in the whole stack differed from its edges alone by a mean of 0.15 eV, and by up to 0.7 (25%). An electrode twice as thick moved two stacks' barriers by up to 0.07 eV (3%), and Quantum ESPRESSO matched VASP's PBEsol barriers to a mean of 0.01 eV (under 1%). The barriers' changes on switching also miss our mark. Eight are a mean of 0.7 eV (130%) from measured ones, which is worse than guessing no change. SrRuO₃'s screening length on BaTiO₃ is 2.1 and 3.4 times two measured ones. An electrode twice as thick moved two stacks' changes by 0.05 eV (14 and 10%). Faces of nearly the same energy can have very different barriers, and the search can miss a lower one. Between HfO₂, Hf₀.₅Zr₀.₅O₂ and ZrO₂ on one electrode, beyond the usual shift between those films, 30% of the barriers differed by over 0.25 eV (14% of their mean), and the worst by 2.5 eV, which can reverse the change on switching. So such a difference may come from the face that was found, and not from the film or electrode.", "numerical_checks": "The relaxation took 14 DFT points, and left a largest force of 0.029 eV/Å. With the faces' tails fitted, r²SCAN+rVV10's voltage across the film, as the top's barrier less the bottom's, is -1.21 V, where a plain line gives -1.01. A single point with spin ended with no moment over 0.05 µB. A finer k-mesh moves PBEsol's barriers by up to 0.099 eV (2.5% of its gap), and the voltage across the film from -1.128 to -1.191 V (by 6%).", "the_film's_bulk": {"lattice": "stress-free", "atoms_in_its_cell": 12, "that_cell's_r²SCAN+rVV10_edges_A": [5.245, 5.035, 5.057], "angles_deg": [90.0, 90.0, 90.0], "gaps_eV": {"r²SCAN+rVV10": 4.59, "PBEsol": 4.03, "LDA": 3.97, "RPBE": 4.14, "TASK": 5.33, "HSE06": 5.75}, "the_polar_phase's_r²SCAN+rVV10_polarisation_across_the_film_uC_per_cm2": 54.7, "its_PBEsol_optical_permittivity": 5.22}, "the_electrodes": {"crystal": "rock-salt TaC", "face": "TaC(110)", "r²SCAN+rVV10_bulk_a_b_c_A": [4.454, 4.454, 4.454], "principal_strains_to_fit_the_film_percent": [-2.1, -3.8], "atomic_planes": 6, "atoms_in_its_first_plane": {"Ta": 6, "C": 6}}, "on_switching": {"about": "The downward state is the upward one inverted. Each polarity has its own lowest interfaces, so these include any change in their bonding or registry, which a real electrode may not follow. The effective screening length is ε₀ times the barrier's change over the displacement field's, and is negative where that bonding outweighs the imperfect screening.", "either_electrode": {"electron_barrier_with_the_polarisation_pointing_away_less_towards_it_eV": {"r²SCAN+rVV10": 1.21, "PBEsol": 1.13, "LDA": 1.13, "RPBE": 1.12, "TASK": 1.26, "the_methods_agree_in_sign": "yes", "PBEsol_on_a_finer_k-mesh": 1.19}, "r²SCAN+rVV10_effective_screening_length_A": 0.137}}, "polarised_upwards": {"outcome": "It stays polar, with 77% of the bulk's polarisation across its middle.", "between_the_outermost_cation_planes_A": 17.91, "barriers_at_the_bottom_and_top_eV": {"HSE06's edges on r²SCAN+rVV10's line-up": {"for_electrons": [2.41, 1.2], "for_holes": [3.32, 4.53]}, "r²SCAN+rVV10": {"for_electrons": [1.99, 0.78], "for_holes": [2.58, 3.79]}, "PBEsol": {"for_electrons": [1.8, 0.67], "for_holes": [2.2, 3.33]}, "LDA": {"for_electrons": [1.76, 0.63], "for_holes": [2.19, 3.32]}, "RPBE": {"for_electrons": [1.83, 0.71], "for_holes": [2.28, 3.41]}, "TASK": {"for_electrons": [2.28, 1.01], "for_holes": [3.02, 4.29]}, "PBEsol_on_a_finer_k-mesh": {"for_electrons": [1.9, 0.7], "for_holes": [2.11, 3.3]}}, "upward_field_in_the_film_MV_per_cm": {"r²SCAN+rVV10": -6.8, "PBEsol": -6.3, "LDA": -6.3, "RPBE": -6.3, "TASK": -7.1}, "r²SCAN+rVV10_in_the_middle": {"upward_polarisation_of_its_structure_at_no_field_uC_per_cm2": 42.2, "upward_displacement_field_uC_per_cm2": 39.1, "strain_across_the_film_percent": 0.4}, "r²SCAN+rVV10_cation_planes_from_the_bottom": {"height_A": [0.0, 2.54, 5.12, 7.66, 10.2, 12.74, 15.28, 17.91], "cations'_offset_above_their_layer's_anions_A": [null, 0.18, 0.23, 0.23, 0.23, 0.22, 0.18, null], "that_offset_in_the_bulk_A": [0.29, 0.29, 0.29, 0.29, 0.29, 0.29, 0.29, 0.29], "states_at_the_Fermi_level_per_eV_and_cation": [0.043, 0.0022, 0.00018, 2.3e-05, 4.1e-05, 0.00044, 0.0046, 0.084], "nearest_phase_of_each_pair_of_neighbouring_layers": ["polar upwards, but distorted", "polar upwards", "polar upwards", "polar upwards", "polar upwards", "polar upwards", "polar upwards, but distorted"], "cations'_mean_Bader_charge_e": [2.56, 2.66, 2.67, 2.67, 2.67, 2.66, 2.65, 2.39]}, "r²SCAN+rVV10_interfaces": {"bottom": {"outermost_cations_to_the_electrode's_first_plane_A": 2.52, "that_plane's_buckling_A": 0.36, "outermost_non-metals'_heights_beyond_those_cations_A": {"O": [1.07, 1.07, 1.1, 1.11, 1.2, 1.24]}, "contacts_from_the_film_to_the_electrode": [{"pair": "O–Ta", "per_nm2": 15.1, "shortest_and_mean_A": [2.09, 2.15]}, {"pair": "Zr–C", "per_nm2": 3.8, "shortest_and_mean_A": [2.32, 2.48]}, {"pair": "Hf–C", "per_nm2": 3.8, "shortest_and_mean_A": [2.54, 2.71]}, {"pair": "Zr–Ta", "per_nm2": 11.4, "shortest_and_mean_A": [2.97, 3.43]}, {"pair": "Hf–Ta", "per_nm2": 11.4, "shortest_and_mean_A": [2.97, 3.55]}], "the_film_is_reconstructed_here": "Its atoms under the outermost cations lie up to 0.8 Å from the bulk's sites.", "Bader_charge_of_the_electrode's_nearer_half_e_per_nm2": 2.17, "outermost_non-metals'_mean_Bader_charges_e": {"O": -1.33}, "search": "PET-MAD relaxed 192 structures, and DFT tried 4. In J/m² over the chosen one they had 0.00, 0.08, 0.07, 0.31 in r²SCAN+rVV10, roughly, and 0.00, 0.04, 0.04, 0.24 on PET-MAD."}, "top": {"outermost_cations_to_the_electrode's_first_plane_A": 2.14, "that_plane's_buckling_A": 0.46, "outermost_non-metals'_heights_beyond_those_cations_A": {"O": [0.66, 0.67, 0.73, 0.76, 0.8, 0.83]}, "contacts_from_the_film_to_the_electrode": [{"pair": "O–Ta", "per_nm2": 15.1, "shortest_and_mean_A": [2.1, 2.17]}, {"pair": "Zr–C", "per_nm2": 6.3, "shortest_and_mean_A": [2.17, 2.38]}, {"pair": "Hf–C", "per_nm2": 5.0, "shortest_and_mean_A": [2.19, 2.32]}, {"pair": "Zr–Ta", "per_nm2": 15.1, "shortest_and_mean_A": [2.87, 3.32]}, {"pair": "Hf–Ta", "per_nm2": 13.9, "shortest_and_mean_A": [3.04, 3.32]}], "the_film_is_reconstructed_here": "Its outermost cations lie up to 1.6 Å from the bulk's sites, and its atoms under the outermost cations lie up to 0.9 Å from the bulk's sites.", "Bader_charge_of_the_electrode's_nearer_half_e_per_nm2": 0.45, "outermost_non-metals'_mean_Bader_charges_e": {"O": -1.34}, "search": "PET-MAD relaxed 192 structures, and DFT tried 3. In J/m² over the chosen one they had 0.00, 0.00, 0.21 in r²SCAN+rVV10, roughly, and -0.01, 0.00, 0.12 on PET-MAD."}}, "r²SCAN+rVV10_structure": {"formula": "O96Hf24Zr24Ta36C36", "cell_A": [[5.245, 0.0, 0.0], [0.005, 15.105, 0.0], [-0.053, -7.784, 30.584]], "only_these_atoms_are_printed": "those from 0.7 Å inside the outermost cations' planes to 3.7 Å outside", "atoms_x_y_z_A": "Ta 1.16 4.85 -2.68; Ta 2.89 2.38 -2.65; Ta 4.58 14.94 -2.63; Ta 4.64 7.42 -2.62; Ta 1.05 12.44 -2.61; Ta 2.87 9.90 -2.57; C 1.12 1.11 -2.53; C 2.91 6.16 -2.49; C 4.61 3.68 -2.42; C 4.59 11.14 -2.40; C 2.85 13.63 -2.35; C 1.14 8.64 -2.32; O 0.42 6.22 -1.24; O 1.81 11.08 -1.20; O 3.78 8.64 -1.11; O 0.28 13.68 -1.10; O 3.78 1.10 -1.07; O 1.86 3.71 -1.07; Zr 2.23 7.25 -0.56; Hf 0.07 10.03 -0.23; Zr 2.50 12.61 0.05; Hf 0.10 4.74 0.13; Hf 5.07 15.04 0.30; Zr 2.58 2.35 0.30; O 3.67 5.98 0.60; O 3.65 11.07 0.68; Zr 2.63 15.07 17.48; Hf 4.67 7.06 18.03; Zr 2.75 9.72 18.06; Hf 0.83 12.34 18.27; Zr 1.38 4.68 18.44; O 4.51 10.98 18.57; O 1.06 0.92 18.58; O 2.99 5.95 18.65; O 4.75 3.43 18.67; O 1.06 8.37 18.71; O 2.66 13.43 18.74; C 1.88 10.98 19.78; C 3.70 8.44 19.81; C 0.26 5.92 19.89; C 3.66 0.86 19.97; C 0.12 13.48 20.00; C 2.01 3.38 20.06; Ta 0.17 9.70 20.12; Ta 3.65 12.20 20.16; Ta 1.99 7.18 20.17; Ta 3.78 4.64 20.19; Ta 0.19 2.05 20.21; Ta 1.89 14.78 20.24; Ta 2.79 9.70 21.53; Ta 4.62 7.14 21.57; Ta 1.09 12.15 21.58"}}, "run_times": ["r²SCAN+rVV10 relaxation of the film's bulk crystal in VASP (12 atoms): 974 s on 32 vCPUs (AMD EPYC).", "r²SCAN+rVV10, PBEsol, LDA, RPBE, TASK band edges of the film's bulk crystal in VASP (12 atoms): 110 s on 32 vCPUs (AMD EPYC).", "HSE06 band edges of the film's bulk crystal in VASP (12 atoms): 2,856 s on 32 vCPUs (AMD EPYC).", "r²SCAN+rVV10 Berry phases and PBEsol optical permittivity of the film's bulk crystal in VASP (12 atoms): 1,084 s on 32 vCPUs (AMD EPYC).", "r²SCAN+rVV10 relaxation of an electrode's bulk crystal in VASP (8 atoms): 668 s on 16 vCPUs (AMD EPYC).", "search for an interface's structure with the learned potential PET-MAD, 2 runs (144 atoms): 766 to 862 s each on 32 vCPUs (AMD EPYC).", "first relaxation of a capacitor with the learned potential PET-MAD, 7 runs (180 to 216 atoms): 15 to 34 s each on 8 vCPUs (AMD EPYC, Intel Xeon).", "r²SCAN+rVV10 relaxation of a capacitor in VASP, with steps from PET-MAD, 9 runs (180 to 216 atoms): 2,362 to 7,286 s each on 32 vCPUs (AMD EPYC, Intel Xeon).", "r²SCAN+rVV10 single point of a capacitor in VASP, with Bader charges by critic2 (216 atoms): 1,156 s on 32 vCPUs (Intel Xeon).", "PBEsol, LDA, RPBE single points of a capacitor in VASP (216 atoms): 2,194 s on 32 vCPUs (AMD EPYC).", "PBEsol single point of a capacitor in VASP (216 atoms): 1,662 s on 32 vCPUs (AMD EPYC).", "r²SCAN+rVV10 single point of a capacitor with spin in VASP (216 atoms): 3,613 s on 32 vCPUs (AMD EPYC).", "TASK single point of a capacitor in VASP (216 atoms): 1,547 s on 32 vCPUs (Intel Xeon).", "r²SCAN+rVV10 band edges and Berry phase of a crystal that repeats the film's middle in VASP (12 atoms): 83 s on 32 vCPUs (Intel Xeon)."]}